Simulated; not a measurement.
{"formula": "Sr2Pt4GaAs3", "space_group": "P-4m2", "property": "Bader charges", "method": {"name": "r²SCAN, with Bader's analysis of the density", "program": "our DFT code", "known_error": "In our tests on over 100 crystals, our DFT code's and VASP's mean charges of an element differed by 0.01 e in the median, and by about 0.3 e at most, in perchlorates, where our DFT code's match a calculation with all the electrons."}, "notes": ["Sites are numbered by element in the order of the structure's list, and are given only where an element's atoms differ by 0.05 e or more.", "A Bader charge is not an oxidation state: in a salt it's usually smaller, and in an alloy it also counts how the atoms share the space.", "Our own script averages the atoms' charges, and gives any maximum of the density on a bond between two like atoms of a non-metal or metalloid to those atoms.", "Electrons between the atoms, as in an electride, count as an atom's unless the density has a maximum there.", "The values leave out spin–orbit coupling."], "structure": {"cell": {"a": 4.427, "c": 10.123}, "sites": [["Sr", "2g", 0, 0.5, 0.249], ["Pt", "1a", 0, 0, 0], ["Pt", "1b", 0.5, 0.5, 0], ["Pt", "2g", 0, 0.5, 0.6222], ["Ga", "1c", 0.5, 0.5, 0.5], ["As", "1d", 0, 0, 0.5], ["As", "2g", 0, 0.5, 0.8709]], "relaxed_in": "r²SCAN", "starting_structure": "a calculated one from the Alexandria database"}, "values": {"mean_charges_e": {"Sr": 1.43, "Pt": -0.81, "Ga": 0.54, "As": -0.05}, "charges_of_unlike_sites_e": {"Pt1": -0.59, "Pt2": -0.59, "Pt3": -1.04}, "mean_basin_volumes_Å3": {"Sr": 17.7, "Pt": 23.2, "Ga": 14.7, "As": 18.5}}, "ground_state": {"method": "r²SCAN", "program": "our DFT code", "energy_above_hull_meV_per_atom": 102, "magnetic_order": "none"}, "run_times": {"this_property": ["Our DFT code, r²SCAN single point with Bader charges (10 atoms, 432 k-points): 62 s on 4 vCPUs (Intel Xeon)."]}}